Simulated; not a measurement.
{"formula": "Ba2SrO3", "space_group": "Immm", "property": "point defect", "of": {"defect": "F on O's site", "site": ["O", "4j", 0.5, 0, 0.154]}, "method": {"name": "HSE06 supercell at one k-point, with the atoms held where r²SCAN left them after a search in PBEsol, and corrected for its size", "program": "VASP 6.6.1, with our DFT code for the band gap and the permittivities, and pydefect 0.10.1 for the correction", "known_error": "Twenty donors' levels were 0.13 eV from measured ones on average, but the eight deeper than 0.1 eV were 0.3 off and the worst 1.2."}, "notes": ["Charges from +1 to −1 were calculated, in a supercell of 54 atoms whose images lie 11.4 Å apart. There, at one mean-value k-point, away from Γ, VASP relaxed eleven defect structures with PBEsol, and then, with r²SCAN, the best at each charge that the defect held. A relaxation stops, often at its first step in the second functional, once it is predicted to gain under 4 meV more in the first or 8 meV in the second, and that gain is counted. One that runs out of steps may have up to 50 meV left. The size correction (after Kumagai and Oba) uses a static permittivity of 35 to 44 by axis. Of two sites it is on the one that is lowest at a charge of +1, by 0.06 eV in PBEsol. Its other charges were started only there, and on another site its levels may differ.", "Only the nearest neighbours are listed, so longer bonds may be left out.", "The remaining notes are on the crystal's structure and ground state.", "The gap in r²SCAN is typically 20 to 30% too narrow, by our tests."], "caution": "Some of these results are doubtful; see the notes after them.", "values": {"host_band_gap_eV": 3.54, "stable_charges": [1, 0], "further_charges_may_be_stable": true, "transition_levels": [{"charges": "+1/0", "above_valence_band_eV": 3.54, "below_conduction_band_eV": 0.0, "kind": "shallow donor"}]}, "structure": {"cell": {"a": 3.813, "b": 5.417, "c": 11.556}, "sites": [["Ba", "4i", 0, 0, 0.3346], ["Sr", "2a", 0, 0, 0], ["O", "2d", 0.5, 0, 0.5], ["O", "4j", 0.5, 0, 0.154]], "relaxed_in": "r²SCAN", "starting_structure": "a calculated one from the Alexandria database"}, "ground_state": {"method": "r²SCAN", "program": "our DFT code", "energy_above_hull_meV_per_atom": 21, "magnetic_order": "none"}, "notes_on_the_results": {"notes": ["VASP then ran HSE06 on two of the defect's structures and on the perfect cell, with the atoms held. Those are the states that were stable in r²SCAN or might become so, and the hybrid hasn't tested any other charge. The valence-band top is the perfect cell's highest level, moved by r²SCAN's step from its k-point to the true top, and the gap of 3.5 eV is HSE06's by our DFT code.", "As the Fermi level rises through the gap, the defect's charge goes from +1 to 0. (+1/0) is shallow: no deeper state of its electron was found, and a hydrogen-like model with a calculated band mass of 0.49 free-electron masses binds it by under 0.01 eV. No negative state was found to be stable in the gap.", "Counting from the valence-band top, the study from r²SCAN's energies, in the same gap, has (+1/0) shallow, under 0.01 eV from the conduction-band bottom by a hydrogen-like model.", "At a charge of +1, it has 2 Sr at 2.67 Å and 4 Ba at 2.79 to 2.93 Å, where O had 2 Sr at 2.61 Å and 4 Ba at 2.71 to 2.83 Å.", "In HSE06 some of the charge is in a band at a charge of 0, so that state is left out.", "At a charge of −1 the extra electrons spread widely from each of the search's usual starting structures that settled in PBEsol, whose conduction band lies too low. So four distorted starting structures were relaxed again at a k-point where that band lies 0.24 eV higher. None gave a settled structure with those electrons localised in the gap. A DX centre isn't ruled out.", "These further numbers aren't settled. A state at a charge of 0 isn't counted, since some of the charge is in a band. If it is counted, then by HSE06's own states, at +1 and 0, (+1/0) lies 0.21 eV inside the conduction band. The energy of so spread an electron depends on the cell. At its one k-point, the perfect crystal's lowest empty level lies 0.43 eV above the conduction-band bottom, and the electron gains up to 0.12 eV by exchange with itself.", "A shallow level's depth isn't the hybrid's own, since the model takes its mass and permittivity from the study in r²SCAN. HSE06 often makes so wide a gap too narrow, by a few tenths of an eV or, in the widest, by over 2 eV, so levels may lie further from one edge or both than is given, and one just inside the true gap may be missed.", "Another form of this crystal is 2 meV per atom lower, so this one may be unstable to a distortion that this supercell can't hold."]}, "run_times": {"this_property": ["Our DFT code, r²SCAN single point (6 atoms, 72 k-points): 7 s on 4 vCPUs (AMD EPYC).", "Our DFT code, HSE06 single point (6 atoms, 72 k-points): 13 s on 16 vCPUs (AMD EPYC).", "Our DFT code, r²SCAN single point with band energies (6 atoms, 144 k-points, bands at 4 k-points): 7 s on 4 vCPUs (AMD EPYC).", "Our DFT code, r²SCAN DFPT Γ-point phonons, permittivity and Born charges with their ground state (6 atoms, 128 k-points, further k-points of its own for the field's response): 13 s on 16 vCPUs (AMD EPYC).", "pydefect, finite-size charge corrections, 12 runs: 2 s each on 4 vCPUs, summing to 24 s.", "Its runs, timed or not, include those on the perfect crystal, and the semilocal search for the defect's structures."]}}